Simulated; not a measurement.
{"formula": "Ba2MnB6O12", "space_group": "R-3", "property": "Raman spectrum", "method": {"name": "harmonic modes at Γ, from force constants by displacements in r²SCAN+U, and Raman tensors by perturbation theory in PBEsol, with Placzek's formula for a powder's areas at 532 nm and 300 K, off resonance", "program": "The DFT code, with our own scripts for the modes, their symmetries and their areas", "known_error": "In our tests on 11 magnets with a gap, ten of them with a U, half of 62 measured Raman lines were met within 1.2%, and nine in ten within 3.8%."}, "notes": ["Strongest means of largest area. Widths aren't calculated, and a narrow line may stand taller.", "At third order the DFT code takes a magnet only in a GGA without a U, whose gap is usually far too narrow, and the response may then be several times too large. So the lines' areas, the permittivity and any longitudinal frequency are unsettled, and nothing that rests on them counts as a value.", "Only a few kinds of bond are examined in naming a mode's motion, so it may also stretch others.", "Scattering by magnons is left out.", "The remaining notes are on the crystal's structure and ground state.", "In our tests on oxides of divalent Mn or Ni, the gap in r²SCAN with a U was mostly too narrow, by up to 1.8 eV.", "r²SCAN+U can choose the wrong magnetic order, or give one to a crystal that really has none."], "caution": "Some of these results are doubtful; see the notes after them.", "values": {"lines_allowed_by_symmetry": 20, "strongest_line_cm-1": null, "strongest_line_percent_of_area": null, "strongest_line_efficiency_1e-9_per_cm_per_sr": null, "total_efficiency_1e-9_per_cm_per_sr": null, "lines": [{"frequency_cm-1": 93, "symmetry": "Ag", "area_percent_of_strongest": null, "kinetic_energy_and_motion": "Ba 98%"}, {"frequency_cm-1": 98, "symmetry": "Eg", "area_percent_of_strongest": null, "kinetic_energy_and_motion": "Ba 86%"}, {"frequency_cm-1": 140, "symmetry": "Eg", "area_percent_of_strongest": null, "kinetic_energy_and_motion": "O 72%, B 18%; shifts B₃O₆ groups"}, {"frequency_cm-1": 150, "symmetry": "Eg", "area_percent_of_strongest": null, "kinetic_energy_and_motion": "O 83%"}, {"frequency_cm-1": 153, "symmetry": "Ag", "area_percent_of_strongest": null, "kinetic_energy_and_motion": "O 76%, B 24%; shifts B₃O₆ groups"}, {"frequency_cm-1": 204, "symmetry": "Ag", "area_percent_of_strongest": null, "kinetic_energy_and_motion": "O 85%; turns B₃O₆ groups"}, {"frequency_cm-1": 221, "symmetry": "Eg", "area_percent_of_strongest": null, "kinetic_energy_and_motion": "O 96%; bends B₃O₆ groups"}, {"frequency_cm-1": 321, "symmetry": "Ag", "area_percent_of_strongest": null, "kinetic_energy_and_motion": "O 92%; bends B₃O₆ groups"}, {"frequency_cm-1": 403, "symmetry": "Eg", "area_percent_of_strongest": null, "kinetic_energy_and_motion": "O 98%; bends B₃O₆ groups"}, {"frequency_cm-1": 487, "symmetry": "Eg", "area_percent_of_strongest": null, "kinetic_energy_and_motion": "O 79%, B 21%; bends B₃O₆ groups"}, {"frequency_cm-1": 600, "symmetry": "Ag", "area_percent_of_strongest": null, "kinetic_energy_and_motion": "O 68%, B 32%; bends B₃O₆ groups"}, {"frequency_cm-1": 643, "symmetry": "Ag", "area_percent_of_strongest": null, "kinetic_energy_and_motion": "O 74%, B 26%; bends B₃O₆ groups"}, {"frequency_cm-1": 681, "symmetry": "Eg", "area_percent_of_strongest": null, "kinetic_energy_and_motion": "B 86%; bends B₃O₆ groups"}, {"frequency_cm-1": 749, "symmetry": "Ag", "area_percent_of_strongest": null, "kinetic_energy_and_motion": "B 70%, O 30%; bends B₃O₆ groups"}, {"frequency_cm-1": 784, "symmetry": "Ag", "area_percent_of_strongest": null, "kinetic_energy_and_motion": "O 100%"}, {"frequency_cm-1": 972, "symmetry": "Eg", "area_percent_of_strongest": null, "kinetic_energy_and_motion": "O 86%; stretches B–O"}, {"frequency_cm-1": 1115, "symmetry": "Ag", "area_percent_of_strongest": null, "kinetic_energy_and_motion": "B 51%, O 49%; stretches B–O antisymmetrically"}, {"frequency_cm-1": 1236, "symmetry": "Eg", "area_percent_of_strongest": null, "kinetic_energy_and_motion": "B 67%, O 33%; stretches B–O"}, {"frequency_cm-1": 1413, "symmetry": "Eg", "area_percent_of_strongest": null, "kinetic_energy_and_motion": "B 72%, O 28%; stretches B–O"}, {"frequency_cm-1": 1539, "symmetry": "Ag", "area_percent_of_strongest": null, "kinetic_energy_and_motion": "B 74%, O 26%; stretches B–O"}], "optical_modes_by_where_symmetry_allows_them": {"Raman": "10Ag + 10Eg", "infrared": "10Au + 10Eu"}, "mean_electronic_permittivity_in_PBEsol": null}, "structure": {"cell": {"a": 7.118, "c": 16.92}, "sites": [["Ba", "6c", 0, 0, 0.2105], ["Mn", "3a", 0, 0, 0], ["B", "18f", 0.0522, 0.2217, 0.5874], ["O", "18f", 0.0022, 0.7598, 0.0828], ["O", "18f", 0.0497, 0.2133, 0.4113]], "relaxed_in": "r²SCAN+U (U = 1.7 eV on Mn)", "starting_structure": "a measured one from the Crystallography Open Database"}, "ground_state": {"method": "r²SCAN+U", "program": "dft", "energy_above_hull_meV_per_atom": 0, "magnetic_order": "ferromagnetic", "kind_of_order_is_decided_in_this_method": false}, "notes_on_the_results": {"notes": ["By the unsettled areas, the line of largest area, at 1539 cm⁻¹ and of symmetry Ag, has an efficiency of 62.9 × 10⁻⁹ per cm and steradian, and 22% of the area of all the lines. Together, they have 292 × 10⁻⁹ per cm and steradian.", "The line at 643 cm⁻¹ is 89% as strong as the strongest, so a small error could make them change places.", "In the vibration at 1539 cm⁻¹, with the largest move of an atom taken as 0.1 Å, the first-order changes of length include −0.06 to +0.15 Å for B–O (1.32 to 1.41 Å long, and changing most at 1.32), −0.03 Å for Mn–O (2.22 Å long) and −0.02 to 0.00 Å for Ba–O (2.76 to 2.92 Å long, and changing most at 2.76).", "For the three strongest lines by the unsettled areas, the sites with at least 15% of the kinetic energy are: B (74%) and O1 (25%) in the Ag line at 1539 cm⁻¹; O1 (69%) and B (26%) in the Ag line at 643 cm⁻¹; O1 (71%) and O2 (25%) in the Eg line at 221 cm⁻¹. An element's sites are numbered in the structure's order.", "With a least direct gap of only 2.89 eV in PBEsol, the Raman strengths are rough, and in our test a gap of 1.2 eV gave ZnO the wrong strongest line. They grow fast as a gap narrows, so any error in the gap shows in them, and a laser of 2.33 eV that is near the real gap, or above it, gives other strengths, by resonance.", "A separate calculation of its harmonic spectrum, by frozen waves, found no imaginary mode at its own wavevectors.", "The remaining notes are on the crystal's structure and ground state.", "The magnetic order is undecided, since the lowest states are too close to rank with confidence.", "The gap depends on the order: in r²SCAN+U and on the same k-points, another state, with opposed spins and no net moment, has a gap that is 0.10 eV wider."]}, "run_times": {"this_property": ["r²SCAN+U finite-difference Γ-point phonons with their ground state (21 atoms, 50 k-points, spin-polarised): 7.2 min on 16 vCPUs (AMD EPYC).", "PBEsol single point (21 atoms, 50 k-points, spin-polarised): 15 s on 4 vCPUs (Intel Xeon).", "PBEsol single point (21 atoms, 162 k-points, spin-polarised): 9 s on 16 vCPUs (Intel Xeon).", "PBEsol DFPT Raman tensors and χ⁽²⁾ with their ground state (21 atoms, 4×4×4 k-mesh, spin-polarised): 16 min on 16 vCPUs (Intel Xeon).", "PBEsol single point with band energies, 2 runs (21 atoms, 162 k-points, spin-polarised): 13 s (bands at 10 k-points) and 17 s (bands at 42 k-points) on 16 vCPUs (Intel Xeon).", "Together these used 6.2 vCPU-hours."]}}